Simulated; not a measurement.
{"formula": "Ba3In2Ga2", "space_group": "C2/m", "property": "plasma frequency and Fermi velocity", "method": {"name": "r²SCAN", "program": "The DFT code and BoltzTraP2 26.3.1", "known_error": "In our tests on 28 metals, its plasma frequencies missed the measured ones by 13% in the median and were mostly too high, most of all in the magnets Fe and FeSn, at 1.7 and 2.6 times the measured."}, "notes": ["BoltzTraP2 interpolated the bands from 706 irreducible k-points. The sums over the Fermi surface are at 300 K, without spin–orbit coupling. The plasma frequency is Drude's, unscreened. All electrons are taken to have one mean free path λ, which isn't calculated. Correlations that make electrons heavier are left out."], "values": {"plasma_frequency_eV": 2.39, "rms_fermi_velocity_1e5_m_per_s": 3.76, "resistivity_times_mean_free_path_1e-16_ohm_m2": 35.2, "lowest_plasma_frequency_eV": 1.12, "highest_plasma_frequency_eV": 3.64, "resistivity_times_mean_free_path_along_best_axis_1e-16_ohm_m2": 16.1, "resistivity_times_mean_free_path_along_worst_axis_1e-16_ohm_m2": 129}, "structure": {"cell": {"a": 13.148, "b": 4.461, "c": 9.397, "beta": 116.37}, "sites": [["Ba", "2a", 0, 0, 0], ["Ba", "4i", 0.1956, 0, 0.6492], ["In", "4i", 0.4873, 0, 0.6693], ["Ga", "4i", 0.297, 0, 0.0622]], "relaxed_in": "r²SCAN", "starting_structure": "a calculated one from the Alexandria database"}, "ground_state": {"method": "r²SCAN", "program": "dft", "energy_above_hull_meV_per_atom": 36, "magnetic_order": "none"}, "notes_on_the_results": {"notes": ["The plasma frequency is 3.64 eV along b, 1.61 at 3° from the normal to the ab plane and 1.12 at 3° from a, with a root mean square of 2.39. On their own k-mesh, these sums have 0.55 states per eV and atom at the Fermi level.", "The resistivity times λ is 16.1 × 10⁻¹⁶ Ω m² along b, 64.1 at 4° from the normal to the ab plane and 129 at 4° from a, with a harmonic mean of 35.2."]}, "run_times": {"this_property": ["r²SCAN single point with band energies, 5 runs (7 atoms, 200 k-points): from 9 s (bands at 104 k-points) to 19 s (bands at 706 k-points) on 16 vCPUs (AMD EPYC), summing to 69 s.", "BoltzTraP2, band interpolation and Boltzmann transport, 3 runs (7 atoms, 4 bands): from 4 s (104 irreducible k-points) to 6 s (706 irreducible k-points) on 4 vCPUs (AMD EPYC), summing to 14 s.", "Together these used 19 vCPU-minutes."]}}